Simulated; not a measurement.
{"property": "how strain changes a hop's barrier", "host": "hcp Ru", "formula": "Ru", "defect": "vanadium on a site of Ru paired with a vacancy of Ru", "symbol": "V_Ru–v_Ru", "method": "Plane-wave PAW DFT, in a supercell of 96 sites with 4×4×4 k-points, Methfessel–Paxton smearing of 0.2 eV and the defect's own symmetry, at 0 K and without vibrations, dispersion or spin–orbit coupling. The starts are the lowest form and the highest saddle of the lowest path for long-range travel that a search with elastic bands had found in r²SCAN, without strain and with an older build. That path keeps the vacancy within 3.8 Å of the guest. PBEsol relaxed the atoms to 0.005 eV/Å without strain, and to 0.01 at each strain of the series. The saddle, to twice those forces, came from a minimum-mode search on 2×2×2 k-points that tested its curvature and order once but not its ends, and was mostly followed by relaxations across that mode and our own Newton steps along it. r²SCAN and RPBE each moved the atoms again, without strain. Each method has its own lattice and elastic constants, and its cutoff's middle is 390 eV in PBEsol, 450 eV in r²SCAN and 390 eV in RPBE. Each relaxed cell was searched for lower electronic states of that symmetry. A strained one starts from the unstrained structure and magnetic order, so another form may come lower under strain. Dipoles come from the stress less the perfect supercell's, averaged over the defect's own symmetry.", "known_error": "This kind missed its check against measurements. The main methods missed five measured migration volumes, all small and four of them in metals, by 93% of their mean size on average, and one in its sign. PBEsol came within 15% on average of ten activation volumes of diffusion in Cu, Ag, Au and Al, but those are mostly the vacancy's formation. Five interstitials' anisotropies at rest in bcc metals came within 4% on average, though four were measured only as one range. No compound or saddle's anisotropy was checked. The k-mesh suits the barrier and the migration volume, in which its error mostly cancels, but is coarse for each state's own relaxation volume and dipole. ", "definitions": "Strain and stress are positive in tension. The conventional cell's a lies along x and its b in the plane of x and y, and tensors are listed as xx, yy, zz, yz, xz and xy. The elastic dipole is minus the formation energy's slope in the strain, with the atoms' chemical potentials fixed. The relaxation volume is that energy's slope in the pressure, where 1 Å³ is 6.24 meV/GPa. It's the crystal's change of volume at a fixed number of sites. An atom's listed neighbours are only its nearest, and may leave out bonds that are over about a tenth longer. So these volumes and the series leave out the new site that a vacancy's atom may take elsewhere, which its formation volume and enthalpy would include. The barrier is the saddle's energy over the lowest form's, which needn't lie beside it, and leaves out the defect's formation. The migration dipole is the saddle's less the mean over the lowest form's orientations, and a positive migration volume means that pressure raises the barrier. Under biaxial strain the crystal is a film on the named plane with a free face, and under uniaxial stress a bar along the named direction with free sides, both by linear elasticity. Slopes are for the printed orientation under each equivalent plane or direction. The series takes at each sign the one that lowers the energy most, as if the defect could turn, and does so for the form and the saddle separately, so it gives the easiest copy of this hop, which needn't be enough for long-range travel. The barrier's slopes hold only while a strain splits the lowest form's orientations by less than kT.", "notes": ["In this host the slopes under biaxial strain or uniaxial stress may depend on the k-mesh. In three of eight repeats on a finer k-mesh in non-cubic metals, a single defect's slope under biaxial strain or uniaxial stress moved by 12 to 17%, while its volume held.", "Another form lay within 0.15 eV of the lowest, and could fall below it under strain."], "host_crystal": {"space_group": "P6_3/mmc", "a_b_c_Å": {"PBEsol": [2.691, 2.691, 4.247], "r²SCAN": [2.704, 2.704, 4.262], "RPBE": [2.734, 2.734, 4.312]}, "volume_per_atom_Å3": {"PBEsol": 13.32, "r²SCAN": 13.49, "RPBE": 13.96}, "bulk_modulus_GPa": {"PBEsol": 347, "r²SCAN": 338, "RPBE": 296}, "elastic_constants_in_PBEsol_GPa": {"C11": 630, "C12": 203, "C13": 189, "C33": 711, "C44": 209, "C66": 214}}, "lowest_form": {"structure_in_PBEsol": {"point_group_within_0.04_Å": "m", "in_words": "One V has 12 Ru at 2.61 to 2.70 Å, and lies on a site of Ru, which in the perfect crystal has 12 neighbours at a mean 2.66 Å. A site of Ru, which in the perfect crystal has 12 neighbours at a mean 2.66 Å, is empty, with 12 Ru at 2.59 to 2.69 Å from its middle.", "nearest_atoms_Å": ["V -1.34 -0.78 -1.06", "Ru 2.65 1.53 -1.05", "Ru 1.35 -0.74 -1.05", "Ru 1.35 -0.74 3.17", "Ru 0.04 1.54 -1.05", "Ru 0.03 1.53 3.17", "Ru 2.66 1.53 3.17", "Ru 0.00 -1.55 -3.16", "Ru -1.34 0.78 -3.16", "Ru 0.00 -1.55 1.05", "Ru -1.34 0.77 1.05", "Ru -2.69 -1.55 1.05", "Ru -2.68 -1.55 -3.18", "Ru 2.68 -1.55 1.06", "Ru 0.00 3.10 1.06", "Ru 4.02 0.78 1.06", "Ru 2.68 3.10 1.06", "Ru -4.04 -0.77 -1.07", "Ru -2.68 -3.11 -1.07", "Ru -2.70 1.55 -1.06"]}, "Bader_charges_and_volumes_in_PBEsol": "V +1.05 e and 9.2 Å³", "elastic_dipole_eV": {"PBEsol": [-9.7, -9.6, -9.9, 0.0, 0.0, -0.1], "r²SCAN": [-9.2, -9.0, -9.9, 0.0, 0.1, -0.1], "RPBE": [-8.0, -7.8, -8.2, 0.0, 0.0, -0.1]}, "relaxation_volume_Å3": {"PBEsol": -4.5, "r²SCAN": -4.4, "RPBE": -4.3}}, "saddle": {"structure_in_PBEsol": {"point_group_within_0.04_Å": "1", "in_words": "One V has 1 Ru at 2.29 Å and 8 Ru at 2.51 to 2.67 Å, and lies 0.17 Å from a site of Ru, which in the perfect crystal has 12 neighbours at a mean 2.66 Å. One Ru lies between the sites, with 1 V at 2.29 Å and 3 Ru at 2.42 to 2.56 Å. A site of Ru, which in the perfect crystal has 12 neighbours at a mean 2.66 Å, is empty, with 10 Ru at 2.60 to 2.78 Å and 1 V at 2.78 Å from its middle. A site of Ru, which in the perfect crystal has 12 neighbours at a mean 2.66 Å, is empty, with 10 Ru at 2.56 to 2.82 Å and 1 V at 2.83 Å from its middle.", "nearest_atoms_Å": ["V -1.57 0.29 -0.85", "Ru 0.40 -0.07 0.26", "Ru -0.13 -2.17 -0.83", "Ru 1.29 1.92 1.43", "Ru -2.80 -0.51 -2.89", "Ru -1.43 1.83 -2.88", "Ru 2.66 -0.49 1.40", "Ru -0.07 -0.49 -2.82", "Ru -0.09 -2.02 3.47", "Ru 1.24 0.28 3.46", "Ru 1.26 1.80 -2.88", "Ru -4.18 0.28 -0.77", "Ru -1.40 0.27 3.48", "Ru 2.58 -0.48 -2.88", "Ru -2.76 -0.49 1.34", "Ru -2.79 2.60 -0.76", "Ru -1.40 1.80 1.35", "Ru -0.07 2.58 -0.74", "Ru -2.79 -2.07 -0.76", "Ru 1.25 -2.79 1.35"]}, "Bader_charges_and_volumes_in_PBEsol": "V +1.00 e and 9.1 Å³; Ru -0.08 e and 16.7 Å³", "elastic_dipole_eV": {"PBEsol": [-4.2, -6.2, -6.4, 3.6, 3.6, 3.9], "r²SCAN": [-3.7, -5.4, -5.7, 3.4, 3.3, 3.5], "RPBE": [-2.8, -4.7, -4.5, 3.2, 3.3, 3.4]}, "relaxation_volume_Å3": {"PBEsol": -2.6, "r²SCAN": -2.3, "RPBE": -2.2}}, "hop": {"largest_moves_between_its_ends": "Ru by (-1.3, -0.8, 2.1) Å", "barrier_eV": {"PBEsol": 2.08, "r²SCAN": 2.02, "RPBE": 1.88}, "migration_dipole_eV": {"PBEsol": [5.5, 3.5, 3.6, 3.6, 3.6, 3.9], "r²SCAN": [5.5, 3.7, 4.2, 3.4, 3.3, 3.5], "RPBE": [5.1, 3.2, 3.7, 3.2, 3.3, 3.4]}, "migration_volume_Å3": {"PBEsol": 1.9, "r²SCAN": 2.1, "RPBE": 2.2}, "slopes_of_the_barrier": {"meV_per_%_of_biaxial_strain": {"(0 0 1)": {"PBEsol": -71, "r²SCAN": -69, "RPBE": -63}}, "meV_per_%_of_strain_under_uniaxial_stress": {"[1 0 0]": {"PBEsol": -39, "r²SCAN": -37, "RPBE": -35}, "[1 1 0]": {"PBEsol": -62, "r²SCAN": -59, "RPBE": -55}, "[0 1 0]": {"PBEsol": 23, "r²SCAN": 19, "RPBE": 19}}}, "classical_rates_with_an_assumed_prefactor_of_1e13_per_s": {"at_400_°C": {"log10_of_hops_per_s": {"PBEsol": -2.6, "r²SCAN": -2.1, "RPBE": -1.1}, "factor_at_1_GPa_of_pressure": {"PBEsol": 0.81, "r²SCAN": 0.8, "RPBE": 0.79}, "range_of_the_methods_in_decades": 1.5}}}, "agreement_of_the_methods": "Each of the defect's volumes and slopes has 3 methods. Of the 7 that aren't close to zero, they agree on every sign, and their range is a median 11% of the largest size.", "series_in_PBEsol": {"hydrostatic_pressure": {"volume_change_%": [-1.5, 0.0, 1.5], "pressure_GPa": [5.41, 0.0, -5.01], "lowest_form": {"mean_distance_from_V_to_its_12_nearest_Ru_Å": [2.641, 2.656, 2.67], "mean_distance_from_an_empty_site_of_Ru_to_its_neighbours_Å": [2.623, 2.64, 2.658]}, "saddle": {"mean_distance_from_V_to_its_3_nearest_Ru_Å": [2.442, 2.453, 2.463], "mean_distance_from_an_empty_site_of_Ru_to_its_neighbours_less_any_that_has_left_its_site_Å": [2.668, 2.685, 2.701]}, "barrier_eV": [2.144, 2.081, 2.018]}, "biaxial_strain_on_(0 0 1)": {"strain_%": [-2.0, -1.0, 0.0, 1.0, 2.0], "stress_GPa": [-16.55, -7.79, 0.0, 6.87, 12.88], "volume_change_per_unit_strain": 1.47, "lowest_form": {"mean_distance_from_V_to_its_12_nearest_Ru_Å": [2.628, 2.642, 2.656, 2.67, 2.685], "mean_distance_from_an_empty_site_of_Ru_to_its_neighbours_Å": [2.611, 2.625, 2.64, 2.655, 2.67]}, "saddle": {"mean_distance_from_V_to_its_3_nearest_Ru_Å": [2.439, 2.446, 2.453, 2.459, 2.465], "mean_distance_from_an_empty_site_of_Ru_to_its_neighbours_less_any_that_has_left_its_site_Å": [2.654, 2.669, 2.685, 2.701, 2.717]}, "barrier_eV": [2.19, 2.145, 2.081, 2.007, 1.928]}, "uniaxial_stress_along_[1 0 0]_unless_another_is_named": {"strain_%": [-1.0, 0.0, 1.0], "stress_GPa": [-5.65, 0.0, 5.15], "volume_change_per_unit_strain": 0.54, "lowest_form": {"direction": ["[1 0 0]", null, "[0 1 0]"], "mean_distance_from_V_to_its_12_nearest_Ru_Å": [2.651, 2.656, 2.661], "mean_distance_from_an_empty_site_of_Ru_to_its_neighbours_Å": [2.635, 2.64, 2.645]}, "saddle": {"direction": ["[0 1 0]", null, "[1 1 0]"], "mean_distance_from_V_to_its_3_nearest_Ru_Å": [2.457, 2.453, 2.455], "mean_distance_from_an_empty_site_of_Ru_to_its_neighbours_less_any_that_has_left_its_site_Å": [2.678, 2.685, 2.69]}, "barrier_eV": [2.053, 2.081, 2.018]}}, "run_times": ["PBEsol relaxation and search for lower states of the perfect supercell, in the DFT code (96 atoms): 56 s on 32 vCPUs (AMD EPYC).", "PBEsol relaxation and search for lower states, in the DFT code (95 atoms): 393 s on 32 vCPUs (Intel Xeon).", "PBEsol relaxations and searches for lower states under strain of the perfect supercell, in the DFT code, 5 runs (96 atoms): 111 to 219 s each on 32 vCPUs (AMD EPYC).", "PBEsol relaxations and searches for lower states under strain, in the DFT code, 3 runs (95 atoms): 883 to 1,712 s each on 32 vCPUs (AMD EPYC, Intel Xeon).", "PBEsol saddle search, in the DFT code (95 atoms): 831 s on 32 vCPUs (Intel Xeon).", "PBEsol saddle search and search for lower states, in the DFT code (95 atoms): 1,403 s on 32 vCPUs (AMD EPYC).", "PBEsol saddle searches and searches for lower states under strain, in the DFT code, 3 runs (95 atoms): 1,472 to 2,614 s each on 32 vCPUs (AMD EPYC, Intel Xeon).", "PBEsol saddle searches and searches for lower states under strain, in the DFT code, in which at least one calculation stopped for want of memory (95 atoms): 5,189 s on 32 vCPUs (Intel Xeon).", "r²SCAN relaxation and search for lower states of the perfect supercell, in the DFT code (96 atoms): 87 s on 32 vCPUs (AMD EPYC).", "r²SCAN relaxation and search for lower states, in the DFT code (95 atoms): 551 s on 32 vCPUs (AMD EPYC).", "r²SCAN saddle search and search for lower states, in the DFT code (95 atoms): 1,579 s on 32 vCPUs (Intel Xeon).", "RPBE relaxation and search for lower states of the perfect supercell, in the DFT code (96 atoms): 60 s on 32 vCPUs (AMD EPYC).", "RPBE relaxation and search for lower states, in the DFT code (95 atoms): 340 s on 32 vCPUs (AMD EPYC).", "RPBE saddle search and search for lower states, in the DFT code (95 atoms): 710 s on 32 vCPUs (AMD EPYC)."]}